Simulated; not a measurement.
{"material": "amorphous SiO₂/largely crystalline HfO₂ with an oxide layer of 75% Po and 25% Ra", "family": "dipole layers between amorphous silica and largely crystalline hafnia", "design": {"dopant": "Ra", "codopant": "Po", "share": 75}, "added_cations_1e14_per_cm2": {"Po": 5.44, "Ra": 1.81}, "method": "Learned potentials made this structure. NEP89 quenched the two films, and PET-MAD relaxed them, and then, with every mass set to 25 u, melted the middle of the stack at 5000 K, held it at 3200 K for 4.5 ps, cooled it to 1400 K in 9 ps and then to 100 K, and relaxed it. r²SCAN at 500 eV (PAW, Γ point, dipole correction) then relaxed it for up to 12 steps, towards 0.12 eV/Å. Atoms tagged 0 stayed where the potentials put them, and those tagged 2 moved as one body. The undoped stacks' and crystalline oxides' values were calculated beforehand in the DFT code, with the same PAW files. A threshold shift is the vacuum step of a blank, which is the same stack with a layer of HfO₂, less this stack's.", "check_against_measurements": "This method missed its check: for six elements, differences between mean shifts were 0.32 V off, where 0.25 was allowed and predicting no change gives 0.44. That supports a large change's direction, and not its size. The other quantities are unchecked. No measured shift was compared for Po. No measured shift was compared for Ra.", "limits": "There is no silicon channel, gate metal or fixed charge, and the layer was put at the interface by hand. The potentials have no explicit long-range electrostatics. PET-MAD's energies favour large dipoles more than r²SCAN's do, so it probably exaggerates differences between layers. The slab's free faces can set its gap. The melt's height is fixed by an assumed volume for each oxide, which the added thickness mostly repeats.", "note": "This is one small glass. Its step scatters from glass to glass by 0.6 to 1.2 V, depending on the layer, so only the mean of many is a prediction. A state's shares are as the DFT code divides it among the atoms, and another division would give other shares.", "zero_of_the_shifts": "The blank only adds HfO₂ to HfO₂, which should shift nothing, yet its vacuum step lies 0.26 ± 0.05 V from that of the stack with no layer, for an unknown cause. So the zero of these shifts is unsure by about that much, and those from the blank were mostly more negative than the measured ones.", "threshold_shift_of_all_cells_V": {"mean": -1.266, "standard_error": 0.074, "cells": 126, "mean_from_the_stack_with_no_layer": -0.997}, "r2SCAN": {"vacuum_step_hafnia_less_silica_eV": -0.72, "slab_gap_eV": 2.389, "highest_filled_state_shares": {"O": 0.96, "Si": 0.0, "Hf": 0.04, "Po": 0.0, "Ra": 0.0}, "lowest_empty_state_shares": {"O": 0.46, "Si": 0.01, "Hf": 0.07, "Po": 0.46, "Ra": 0.0}, "threshold_shift_V": -0.805, "largest_force_left_eV_per_angstrom": 0.644, "dopants": {"Po": {"effective_coordination_number": 3.91, "oxygen_bond_angstrom": 2.115, "share_of_its_oxygens_on_Si": 0.48, "share_of_its_oxygens_on_Hf": 0.48}, "Ra": {"effective_coordination_number": 7.83, "oxygen_bond_angstrom": 2.832, "share_of_its_oxygens_on_Si": 0.12, "share_of_its_oxygens_on_Hf": 0.88}}, "Si_O_Si_bridges": 41, "oxygens_on_one_Si": 14, "O_O_bonds": 0}, "structure_from_the_learned_potentials": {"cell_angstrom": [10.5, 10.5, 30.0], "elements": "O Si Si O O O Si O O O O Si O Si Si O Si Si O O O Si Si O O O O O O O O O Si O O O Si Si O O O Si O O O O Si O Si O Si O O O O Si O O Si Si O O Si Si O O Si O Si O O O Hf O O Hf O O Hf O O O Hf Hf Hf O O Hf O O Hf O O Hf O O O Hf O O O O O O Hf Hf O O O O O O O O O O O Hf Hf O O O O O O Hf Hf O O Hf O O Hf Hf Hf O O O O Hf O Hf Hf Hf O O O O Po Po O Po Po Ra O O O Po Po O O O O O O Ra", "tags": "1101111001111010111110111011011110010100000000110000011001111100100100001221221122211221221112221111111221112112122212211121221222112222211112211111111111111111111111", "positions_angstrom": [[1.723, 2.925, 9.934], [1.757, 8.065, 9.553], [0.545, 3.571, 9.005], [0.643, 2.616, 12.274], [10.038, 4.246, 10.135], [8.56, 2.62, 11.609], [4.446, 1.142, 12.068], [4.433, 6.752, 5.418], [5.133, 9.379, 5.914], [8.666, 9.08, 10.579], [4.849, 5.464, 9.658], [9.446, 7.716, 10.982], [1.25, 7.989, 14.638], [8.955, 9.348, 7.055], [4.144, 8.912, 11.123], [5.259, 4.156, 5.474], [1.752, 4.497, 16.185], [2.035, 9.316, 15.095], [2.828, 9.076, 10.204], [4.017, 10.077, 12.235], [8.404, 5.091, 12.11], [8.358, 6.497, 8.308], [10.064, 0.469, 14.782], [6.722, 5.101, 15.982], [3.174, 2.123, 12.076], [4.256, 7.725, 7.855], [8.832, 6.637, 9.868], [9.327, 7.529, 12.579], [6.817, 6.023, 8.232], [5.117, 1.304, 10.587], [5.431, 1.451, 13.306], [3.311, 4.952, 15.824], [5.88, 0.225, 9.637], [9.848, 2.943, 8.031], [9.446, 10.3, 8.269], [6.398, 7.054, 13.622], [4.066, 5.213, 5.852], [2.013, 3.092, 11.548], [5.896, 3.523, 7.884], [5.955, 1.586, 5.959], [10.474, 4.151, 5.741], [6.244, 3.152, 6.338], [1.408, 8.662, 8.092], [2.59, 8.597, 5.851], [10.284, 9.016, 6.129], [8.441, 7.936, 7.628], [8.581, 4.072, 10.878], [10.021, 0.789, 10.655], [6.064, 0.06, 6.572], [7.864, 3.404, 6.152], [1.165, 8.214, 6.558], [2.559, 4.74, 5.404], [1.379, 4.453, 7.908], [7.442, 0.615, 9.712], [9.118, 9.738, 15.448], [1.242, 4.994, 6.356], [0.971, 6.608, 6.387], [2.483, 6.609, 9.405], [9.829, 1.712, 11.987], [8.918, 10.46, 9.792], [5.494, 9.252, 10.266], [7.238, 4.143, 9.972], [9.262, 3.897, 6.816], [3.867, 6.323, 8.645], [4.208, 7.383, 11.69], [5.434, 0.229, 8.072], [4.122, 8.143, 6.257], [0.519, 7.87, 10.549], [6.134, 4.733, 8.946], [9.126, 5.378, 7.458], [7.634, 10.082, 6.415], [3.843, 5.244, 7.451], [1.929, 10.438, 20.464], [5.633, 7.673, 22.779], [5.632, 10.396, 22.585], [7.29, 5.238, 13.678], [9.132, 7.672, 22.777], [7.384, 5.186, 24.54], [8.265, 0.456, 17.05], [5.224, 1.242, 18.906], [9.135, 10.396, 22.586], [0.382, 2.745, 24.59], [9.132, 3.893, 24.167], [9.398, 5.37, 20.328], [3.63, 2.292, 18.296], [3.882, 5.187, 24.54], [9.131, 2.422, 22.777], [3.951, 7.374, 19.283], [3.882, 7.995, 24.592], [7.382, 2.745, 24.596], [9.025, 10.371, 20.363], [0.244, 1.282, 20.888], [3.848, 6.351, 20.987], [9.134, 9.142, 24.169], [0.383, 7.994, 24.592], [0.383, 10.437, 24.543], [8.95, 6.654, 18.826], [2.26, 5.025, 20.477], [4.04, 7.434, 17.115], [2.764, 8.911, 19.548], [4.828, 3.832, 17.735], [6.366, 8.301, 15.958], [4.032, 1.425, 16.353], [0.382, 5.187, 24.54], [2.133, 3.892, 24.167], [7.293, 7.673, 19.377], [7.317, 1.198, 20.897], [3.659, 9.226, 14.708], [7.382, 10.435, 24.543], [3.848, 0.712, 21.016], [7.478, 9.084, 20.804], [9.134, 5.146, 22.583], [3.42, 3.489, 19.96], [2.133, 10.395, 22.586], [5.633, 5.147, 22.584], [5.633, 2.422, 22.78], [7.553, 6.253, 20.898], [5.633, 3.893, 24.167], [7.382, 6.558, 23.067], [1.613, 3.472, 17.473], [8.896, 5.935, 14.895], [0.495, 6.396, 20.915], [2.133, 2.421, 22.778], [9.092, 3.859, 18.931], [3.883, 2.746, 24.593], [3.882, 1.306, 23.068], [5.002, 5.569, 16.898], [7.383, 7.994, 24.594], [2.132, 5.146, 22.584], [2.133, 9.142, 24.168], [2.463, 6.08, 18.797], [1.934, 1.242, 18.888], [0.382, 6.557, 23.066], [5.634, 9.143, 24.169], [0.381, 1.306, 23.067], [2.132, 7.673, 22.776], [3.882, 10.436, 24.544], [9.332, 1.127, 18.681], [7.831, 3.37, 14.467], [0.253, 2.533, 19.086], [5.464, 8.824, 19.278], [7.382, 1.307, 23.069], [3.882, 6.558, 23.066], [5.685, 10.495, 20.433], [9.711, 1.543, 15.969], [0.82, 5.894, 16.281], [2.27, 9.507, 16.705], [5.782, 6.283, 18.693], [7.252, 8.809, 14.241], [0.296, 6.093, 14.184], [2.477, 4.641, 11.926], [3.795, 5.847, 13.013], [4.474, 9.428, 16.617], [0.561, 7.921, 17.996], [8.195, 9.404, 18.368], [0.189, 9.326, 20.213], [1.023, 4.027, 14.785], [8.503, 3.901, 16.34], [5.648, 2.155, 15.276], [6.593, 0.354, 15.61], [7.299, 2.354, 17.047], [0.553, 3.918, 20.455], [1.127, 0.084, 14.61], [9.491, 0.838, 13.314], [5.384, 4.651, 12.999], [6.181, 3.799, 20.155]]}, "structure_after_r2SCAN": {"cell_angstrom": [10.5, 10.5, 30.0], "elements": "O Si Si O O O Si O O O O Si O Si Si O Si Si O O O Si Si O O O O O O O O O Si O O O Si Si O O O Si O O O O Si O Si O Si O O O O Si O O Si Si O O Si Si O O Si O Si O O O Hf O O Hf O O Hf O O O Hf Hf Hf O O Hf O O Hf O O Hf O O O Hf O O O O O O Hf Hf O O O O O O O O O O O Hf Hf O O O O O O Hf Hf O O Hf O O Hf Hf Hf O O O O Hf O Hf Hf Hf O O O O Po Po O Po Po Ra O O O Po Po O O O O O O Ra", "tags": "1101111001111010111110111011011110010100000000110000011001111100100100001221221122211221221112221111111221112112122212211121221222112222211112211111111111111111111111", "positions_angstrom": [[1.685, 2.878, 9.924], [1.8, 8.099, 9.537], [0.545, 3.571, 9.005], [0.618, 2.494, 12.272], [10.046, 4.262, 10.141], [8.539, 2.652, 11.564], [4.456, 1.272, 12.021], [4.433, 6.752, 5.418], [5.133, 9.379, 5.914], [8.674, 9.064, 10.573], [4.852, 5.47, 9.661], [9.502, 7.714, 10.921], [1.616, 7.634, 14.143], [8.955, 9.348, 7.055], [4.128, 8.985, 11.139], [5.259, 4.156, 5.474], [1.552, 4.621, 15.945], [1.944, 9.117, 14.693], [2.849, 9.133, 10.174], [4.008, 10.214, 12.182], [8.37, 5.111, 12.108], [8.358, 6.497, 8.308], [9.797, 0.104, 14.497], [6.486, 5.46, 15.943], [3.203, 2.271, 12.047], [4.256, 7.725, 7.855], [8.87, 6.624, 9.845], [9.48, 7.455, 12.486], [6.817, 6.023, 8.232], [5.126, 1.38, 10.534], [5.439, 1.586, 13.263], [3.112, 5.119, 15.569], [5.876, 0.249, 9.634], [9.848, 2.943, 8.031], [9.446, 10.3, 8.269], [6.583, 7.351, 13.453], [4.066, 5.213, 5.852], [1.932, 3.098, 11.538], [5.896, 3.523, 7.884], [5.955, 1.586, 5.959], [10.474, 4.151, 5.741], [6.244, 3.152, 6.338], [1.408, 8.662, 8.092], [2.59, 8.597, 5.851], [10.284, 9.016, 6.129], [8.441, 7.936, 7.628], [8.577, 4.106, 10.869], [10.008, 0.798, 10.593], [6.064, 0.06, 6.572], [7.864, 3.404, 6.152], [1.165, 8.214, 6.558], [2.559, 4.74, 5.404], [1.379, 4.453, 7.908], [7.441, 0.611, 9.715], [8.63, 9.481, 14.983], [1.242, 4.994, 6.356], [0.971, 6.608, 6.387], [2.506, 6.63, 9.43], [9.762, 1.69, 11.925], [8.905, 10.441, 9.779], [5.5, 9.295, 10.301], [7.236, 4.162, 9.969], [9.262, 3.897, 6.816], [3.867, 6.323, 8.645], [4.142, 7.512, 11.823], [5.434, 0.229, 8.072], [4.122, 8.143, 6.257], [0.55, 7.925, 10.493], [6.134, 4.733, 8.946], [9.126, 5.378, 7.458], [7.634, 10.082, 6.415], [3.843, 5.244, 7.451], [1.721, 10.607, 20.247], [5.415, 7.867, 22.554], [5.414, 10.59, 22.36], [7.145, 5.44, 13.594], [8.914, 7.866, 22.552], [7.166, 5.38, 24.315], [8.095, 0.666, 16.918], [5.014, 1.379, 18.646], [8.917, 10.59, 22.36], [0.164, 2.94, 24.365], [8.914, 4.087, 23.942], [9.166, 5.569, 20.105], [3.424, 2.441, 18.07], [3.664, 5.381, 24.315], [8.912, 2.616, 22.552], [3.72, 7.577, 19.097], [3.664, 8.189, 24.367], [7.164, 2.939, 24.37], [8.819, 10.56, 20.178], [0.073, 1.491, 20.661], [3.596, 6.55, 20.775], [8.916, 9.336, 23.944], [0.165, 8.188, 24.366], [0.165, 10.631, 24.317], [8.64, 6.752, 18.525], [2.045, 5.199, 20.258], [3.755, 7.631, 16.936], [2.547, 9.143, 19.209], [4.631, 3.965, 17.492], [5.951, 8.582, 15.8], [3.813, 1.64, 16.118], [0.163, 5.381, 24.315], [1.915, 4.086, 23.941], [7.057, 7.844, 19.153], [7.102, 1.392, 20.668], [3.577, 9.342, 14.5], [7.164, 10.629, 24.317], [3.634, 0.887, 20.776], [7.264, 9.28, 20.566], [8.916, 5.34, 22.357], [3.149, 3.641, 19.734], [1.915, 10.589, 22.36], [5.415, 5.341, 22.359], [5.415, 2.616, 22.554], [7.341, 6.472, 20.674], [5.415, 4.087, 23.942], [7.164, 6.752, 22.841], [1.423, 3.62, 17.249], [8.731, 6.061, 14.803], [0.263, 6.594, 20.629], [1.915, 2.615, 22.552], [8.858, 4.068, 18.66], [3.665, 2.94, 24.368], [3.664, 1.5, 22.843], [4.704, 5.763, 16.78], [7.165, 8.188, 24.369], [1.914, 5.34, 22.358], [1.915, 9.336, 23.942], [2.348, 6.189, 18.545], [1.722, 1.382, 18.636], [0.164, 6.751, 22.841], [5.415, 9.337, 23.944], [0.163, 1.5, 22.842], [1.914, 7.867, 22.55], [3.664, 10.63, 24.318], [9.11, 1.371, 18.517], [7.577, 3.622, 14.525], [0.1, 2.683, 18.888], [5.246, 9.021, 19.035], [7.164, 1.501, 22.843], [3.664, 6.752, 22.841], [5.484, 10.693, 20.211], [9.728, 1.037, 15.824], [0.581, 5.967, 16.063], [1.928, 9.493, 16.281], [5.519, 6.472, 18.523], [6.737, 9.226, 14.11], [0.038, 6.062, 13.927], [2.24, 4.686, 11.882], [3.474, 5.941, 13.027], [4.096, 9.62, 16.496], [0.317, 8.038, 17.819], [8.028, 9.583, 18.146], [-0.024, 9.527, 20.026], [0.93, 4.077, 14.539], [8.219, 4.349, 16.42], [5.525, 2.409, 15.212], [6.428, 0.637, 15.596], [7.19, 2.624, 16.936], [0.313, 4.127, 20.189], [0.762, -0.443, 14.072], [9.22, 0.794, 13.159], [5.172, 4.909, 13.187], [5.907, 3.995, 20.013]]}, "run_times": ["melt and quench of 2 cells with the learned potential PET-MAD, 64 runs (166 atoms): 2,063 to 6,003 s each on 4 vCPUs (AMD EPYC, Intel Xeon).", "r²SCAN relaxation, 128 runs (166 atoms): 557 to 3,109 s each on 16 vCPUs (AMD EPYC, Intel Xeon).", "HSE06 single point, 4 runs (166 atoms): 847 to 1,569 s each on 16 vCPUs (AMD EPYC, Intel Xeon)."]}